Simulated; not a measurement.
{"formula": "FeNi8B2", "space_group": "C2/m", "property": "relaxed structure and formation energy", "method": {"name": "r²SCAN", "program": "dft", "known_error": "On magnetic metals in our tests, it missed measured formation enthalpies by 0.08 eV per atom and volumes by 2% on average. Its competing phases and elements may have used any of our builds. Put on one zero, their energies agreed within 0.13 meV per atom in nine of ten, but about one magnetic run in fifty ended in another state."}, "notes": ["A learned potential took the relaxation's first steps, and DFT finished it. No distortion of lower symmetry was looked for, except any that an order of spins or orbitals brings, so the crystal may be unstable against one.", "The hull is built from a list of measured and predicted phases of these elements, in the same method. Most of those were relaxed by a learned potential and then loosely by DFT, which in a few left the potential's cell as it was.", "In our tests the cohesive energies of 22 transition metals missed by 0.4 eV per atom on average, and a compound carries its elements' errors in proportion.", "The states at the Fermi level are averaged over about 0.1 eV.", "A label such as Ni1 counts that element's sites, in the structure's order.", "Our list of phases has no other structure of this formula, so none was compared.", "r²SCAN puts the magnetic metals Cr, Fe and Co too low in energy beside many of their compounds, so one that has been made can seem unstable, most of all where that element is among its competing phases. In our tests, the formation energies of CoSb, Co₂P, Zr₂Co, HfCo₂, FeGe, FeSi and Cr₃Si lay about 0.1 to 0.2 eV per atom above measured ones, but those of Pt's alloys with Cr or Fe (CrPt₃, FePt, FePt₃ and Fe₃Pt) lay about as far below.", "r²SCAN can give a metal moments that are too large, or that the real one lacks, and can choose the wrong order."], "structure": {"cell": {"a": 6.287, "b": 9.275, "c": 3.862, "beta": 104.67}, "sites": [["Fe", "2a", 0, 0, 0], ["Ni", "4g", 0, 0.2517, 0], ["Ni", "4i", 0.3918, 0, 0.2003], ["Ni", "8j", 0.1987, 0.1299, 0.5844], ["B", "4h", 0, 0.3162, 0.5]], "relaxed_in": "r²SCAN", "before_relaxation": {"source": "a calculated one from the Alexandria database", "space_group": "C2/m", "cell": {"a": 6.357, "b": 9.353, "c": 3.886, "beta": 104.61}, "sites": [["Fe", "2a", 0, 0, 0], ["Ni", "4g", 0, 0.2523, 0], ["Ni", "4i", 0.3901, 0, 0.1996], ["Ni", "8j", 0.1978, 0.1302, 0.5863], ["B", "4h", 0, 0.3174, 0.5]]}}, "values": {"formation_energy_eV_per_atom": -0.11, "energy_above_hull_meV_per_atom": 106, "cohesive_energy_eV_per_atom": 5.04, "band_gap_eV": 0.0, "states_at_fermi_level_per_eV_per_atom": 0.69, "unenhanced_sommerfeld_coefficient_mJ_per_K2_per_mol_of_atoms": 1.62, "density_g_per_cm3": 8.34, "volume_Å3_per_atom": 9.9, "magnetic_order": "antiferromagnetic", "kind_of_order_is_decided_in_this_method": true, "net_moment_μB_per_formula_unit": 0.0, "dimensions_of_bonding": 3, "is_polar": false, "nearest_neighbours_Å": {"Ni–B": 2.02, "Fe–Ni": 2.33}, "neighbours": {"Fe": "12 Ni at 2.33 to 2.58 Å [cuboctahedron]", "Ni1": "2 B at 2.02 Å (146° apart), 1 Fe at 2.33 Å and 8 Ni at 2.41 to 2.57 Å", "Ni2": "2 B at 2.08 Å (110° apart), 10 Ni at 2.30 to 2.77 Å and 1 Fe at 2.39 Å", "Ni3": "2 B at 2.06 and 2.11 Å (108° apart), 9 Ni at 2.41 to 2.77 Å and 2 Fe at 2.57 and 2.58 Å", "B": "8 Ni at 2.02 to 2.11 Å [BNi₈ square antiprism]"}, "shortest_distances_of_other_pairs_Å": {"Fe–Fe": 3.86}, "lowest_mixture_of_other_formulas": [{"formula": "Ni3B", "space_group": "Pnma", "share_of_atoms": 0.416, "formation_energy_eV_per_atom": -0.241, "structure_is_from": "the Materials Project"}, {"formula": "Fe3Ni20B6", "space_group": "Fm-3m", "share_of_atoms": 0.377, "formation_energy_eV_per_atom": -0.235, "structure_is_from": "the Materials Project"}, {"formula": "FeNi3", "space_group": "Pm-3m", "share_of_atoms": 0.208, "formation_energy_eV_per_atom": -0.13, "structure_is_from": "the Materials Project"}], "energy_above_that_mixture_meV_per_atom": 106}, "notes_on_the_results": {"notes": ["The formation energy is relative to ferromagnetic bcc Fe, ferromagnetic fcc Ni and α-rhombohedral B."]}, "run_times": {"relaxation_and_ground_state": ["The learned potential PET-OMat, first guess at the structure, which DFT may not use (11 atoms): 13 s on 4 vCPUs (AMD EPYC).", "r²SCAN single point, 2 runs (11 atoms): 14 s (96 k-points, spin-polarised) and 17 s (441 k-points, light settings) on 4 vCPUs (Intel Xeon).", "r²SCAN single point, 15 runs (spin-polarised): from 7 s (11 atoms, 600 k-points, light settings) to 58 s (22 atoms, 448 k-points) on 16 vCPUs, summing to 5.5 min.", "r²SCAN relaxation, 2 runs (spin-polarised, 5 steps): 22 s (11 atoms, 360 k-points) and 33 s (22 atoms, 180 k-points) on 16 vCPUs (Intel Xeon).", "r²SCAN single point with band energies, 2 runs (22 atoms, 448 k-points, bands at 159 k-points, spin-polarised): 44 to 95 s each on 16 vCPUs.", "Together these used 2.4 vCPU-hours."]}}